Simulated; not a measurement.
{"material": "amorphous Al₀.₈La₀.₂O₁.₀₉N₀.₂₇ on 4H-SiC", "family": "amorphous insulators on GaN and silicon carbide", "design": {"channel": "4H-SiC", "host": "Al", "guest": "La", "share": 0.2, "nitrogen": 0.2}, "what": "one cell of amorphous Al₀.₈La₀.₂O₁.₀₉N₀.₂₇", "formula": "Al40La10N14O54", "method": "Quenched from the melt with the learned potential PET-MAD, which also gave the vibrations, and relaxed with its cell in r²SCAN (our DFT code). The gap with vibrations is from one snapshot, so its difference from the gap at rest is noisy. A gap is at Γ. It passes over one filled level for every 20 anions, and up to as many empty ones that are spread over fewer than ten atoms. Our DFT code is version 0.2.0, and VASP is version 6.6.1, in our patched build r10. PET-MAD gives forces in two ways, as the gradient of its energy and by a quicker direct prediction, which needn't agree with it. This cell was quenched with the gradient, and the glasses in the method's own check against measurements with the direct forces. The optical permittivity is from r²SCAN in VASP.", "check_against_measurements": {"summary": "Barriers for holes were compared with 18 photoemission values from three groups, mostly of simple oxides on GaN. A change of insulator within one group's values was 0.63 eV off, against 1.03 eV for predicting no change, but among the metal oxides alone it was hardly better than predicting no change. Barriers for electrons failed the same check (1.6 eV off, no better than no change), and oxynitrides, the interface's own dipole and the other properties are unchecked.", "properties": {"barrier for holes": {"bar": "missed, with an error in a change of 0.63 eV, where 0.5 was allowed and predicting no change gives 1.03", "least_change_taken_as_resolved": "0.65 eV"}}, "failed": {"barrier for electrons": "an error in a change of 1.63 eV, against a bar of 0.50 and 1.60 for predicting no change"}}, "known_limit": "Against 12 measured cases on GaN and SiC, ten of this method's conduction edges were within about 0.8 eV, as often high as low. MgO's was about 3 eV too low, and that of an oxide of Al and Ti 1.5 eV too high. So a change in the barrier for electrons between insulators was no better than predicting none.", "caveats": ["By our own rule, a cell is partly crystallised if its cations' strongest Bragg peak is over half a perfect crystal's. Glassy ones have 0.15 to 0.4 of it, and some lie between.", "The hybrid's gaps of these glasses can miss those of real films by about 2 eV either way. Silica's is 9.9 eV against a measured 8.9 (Afanas'ev and Stesmans, 2000), and MgO's barriers on GaN are 2.3 eV for holes and 0.1 for electrons, against a measured 1.2 and 2.8 (Supardan and colleagues, 2019)."], "quench_ps": 13.8, "partly_crystallised": false, "density_g_cm3": 3.729, "optical_permittivity_zz": 3.322, "gap_ev": {"r2scan": 3.134, "hse06": 4.012, "dielectric_dependent_pbe0": 5.171, "dielectric_dependent_pbe0_with_vibrations": 5.049}, "cations": {"Al": {"anions_around": 4.15, "median_bond_angstrom": 1.804}, "La": {"anions_around": 7.6, "median_bond_angstrom": 2.583}}, "largest_force_left_ev_angstrom": 0.018, "structure_from_learned_potential": {"lattice_angstrom": [[11.634, 0.0, 0.0], [0.0, 11.634, 0.0], [0.0, 0.0, 11.634]], "sites_fractional": [["Al", 0.0477, 0.4663, 0.3828], ["O", 0.2031, 0.0445, 0.1949], ["Al", 0.0541, 0.5663, 0.108], ["O", 0.6565, 0.3545, 0.493], ["O", 0.5116, 0.0177, 0.5102], ["O", 0.791, 0.7786, 0.9811], ["O", 0.5254, 0.8478, 0.1281], ["Al", 0.7343, 0.1241, 0.0399], ["O", 0.9968, 0.7133, 0.8707], ["Al", 0.1798, 0.8178, 0.6989], ["N", 0.8274, 0.7691, 0.45], ["La", 0.649, 0.145, 0.5621], ["N", 0.6731, 0.0872, 0.9068], ["N", 0.7344, 0.243, 0.7303], ["Al", 0.9702, 0.0076, 0.9908], ["O", 0.1021, 0.1935, 0.5432], ["O", 0.9239, 0.6454, 0.1085], ["O", 0.2686, 0.8327, 0.1843], ["O", 0.498, 0.116, 0.7736], ["O", 0.1164, 0.6772, 0.6514], ["O", 0.8859, 0.1205, 0.0532], ["O", 0.6706, 0.0772, 0.1697], ["O", 0.7569, 0.4987, 0.9137], ["O", 0.6918, 0.2708, 0.0827], ["O", 0.9343, 0.1487, 0.7421], ["Al", 0.229, 0.375, 0.1218], ["Al", 0.2803, 0.3895, 0.3684], ["O", 0.5335, 0.4932, 0.0581], ["Al", 0.107, 0.7765, 0.9597], ["Al", 0.8436, 0.6155, 0.4586], ["Al", 0.3939, 0.3894, 0.609], ["La", 0.663, 0.4423, 0.6882], ["Al", 0.6091, 0.2152, 0.8257], ["O", 0.4355, 0.0324, 0.2187], ["La", 0.3709, 0.1095, 0.3958], ["O", 0.5507, 0.6162, 0.8336], ["Al", 0.5715, 0.9702, 0.2069], ["Al", 0.5521, 0.884, 0.463], ["O", 0.7741, 0.2729, 0.307], ["O", 0.8014, 0.501, 0.3687], ["O", 0.3061, 0.8013, 0.6123], ["Al", 0.1411, 0.6205, 0.5109], ["Al", 0.9907, 0.1981, 0.439], ["O", 0.543, 0.2276, 0.3224], ["Al", 0.5276, 0.7599, 0.2667], ["O", 0.2776, 0.1419, 0.8317], ["N", 0.1193, 0.2666, 0.1127], ["N", 0.3257, 0.4337, 0.2244], ["Al", 0.1464, 0.1742, 0.2351], ["O", 0.3135, 0.1197, 0.5946], ["Al", 0.3061, 0.7041, 0.1207], ["N", 0.8956, 0.9641, 0.8536], ["O", 0.0702, 0.4903, 0.2355], ["Al", 0.3693, 0.8415, 0.9208], ["Al", 0.6596, 0.2185, 0.23], ["Al", 0.8863, 0.2741, 0.6648], ["Al", 0.7554, 0.8037, 0.315], ["Al", 0.2905, 0.825, 0.4592], ["Al", 0.5456, 0.3601, 0.3932], ["N", 0.6253, 0.8921, 0.3294], ["O", 0.5721, 0.4641, 0.2877], ["Al", 0.6578, 0.4092, 0.009], ["Al", 0.3687, 0.1888, 0.715], ["Al", 0.8933, 0.7948, 0.0965], ["O", 0.191, 0.7196, 0.413], ["O", 0.8645, 0.858, 0.2262], ["O", 0.9867, 0.4626, 0.0121], ["O", 0.0193, 0.1262, 0.31], ["N", 0.221, 0.8402, 0.8565], ["O", 0.407, 0.3728, 0.4556], ["O", 0.7632, 0.4726, 0.1275], ["N", 0.6685, 0.684, 0.2372], ["O", 0.4237, 0.6529, 0.2067], ["N", 0.0244, 0.8743, 0.0554], ["O", 0.8598, 0.2036, 0.519], ["O", 0.1648, 0.6598, 0.0611], ["O", 0.453, 0.519, 0.6535], ["La", 0.1366, 0.2831, 0.8798], ["Al", 0.706, 0.5367, 0.2556], ["N", 0.1768, 0.4544, 0.4791], ["La", 0.0837, 0.901, 0.2872], ["Al", 0.8737, 0.8109, 0.8554], ["Al", 0.0145, 0.0243, 0.7694], ["O", 0.228, 0.2494, 0.3392], ["O", 0.334, 0.9726, 0.9939], ["La", 0.4753, 0.7162, 0.6794], ["La", 0.9255, 0.3037, 0.165], ["O", 0.8275, 0.7582, 0.7248], ["O", 0.0886, 0.0682, 0.9097], ["O", 0.6141, 0.8053, 0.578], ["O", 0.4997, 0.8681, 0.8429], ["O", 0.3828, 0.7068, 0.9872], ["O", 0.0299, 0.3585, 0.7047], ["O", 0.6935, 0.9975, 0.7024], ["O", 0.4958, 0.286, 0.6559], ["O", 0.2554, 0.4143, 0.979], ["Al", 0.3217, 0.9688, 0.1454], ["Al", 0.8539, 0.5377, 0.0218], ["O", 0.572, 0.3479, 0.8894], ["N", 0.2198, 0.965, 0.4342], ["La", 0.411, 0.4813, 0.8756], ["N", 0.2759, 0.3386, 0.7007], ["Al", 0.4583, 0.5049, 0.1926], ["O", 0.7648, 0.6046, 0.5927], ["Al", 0.228, 0.0094, 0.8838], ["Al", 0.7936, 0.0784, 0.7921], ["Al", 0.1827, 0.0494, 0.5656], ["Al", 0.1484, 0.3363, 0.6045], ["N", 0.1151, 0.9607, 0.6754], ["O", 0.8489, 0.4079, 0.5944], ["O", 0.9663, 0.3417, 0.3872], ["O", 0.4361, 0.7945, 0.4078], ["Al", 0.5815, 0.9937, 0.8107], ["La", 0.603, 0.7033, 0.0098], ["O", 0.993, 0.5799, 0.4735], ["Al", 0.809, 0.3537, 0.4431], ["Al", 0.7586, 0.7633, 0.591], ["La", 0.948, 0.579, 0.7119]]}, "structure_after_r2scan": {"lattice_angstrom": [[11.636, -0.096, 0.074], [-0.096, 11.688, -0.116], [0.074, -0.116, 11.557]], "sites_fractional": [["Al", 0.0462, 0.4671, 0.3845], ["O", 0.2095, 0.048, 0.1957], ["Al", 0.0542, 0.5669, 0.1077], ["O", 0.6542, 0.3541, 0.4947], ["O", 0.5104, 0.0194, 0.5069], ["O", 0.7914, 0.7819, 0.984], ["O", 0.5301, 0.8453, 0.1268], ["Al", 0.7352, 0.1236, 0.0384], ["O", 0.9959, 0.7167, 0.8696], ["Al", 0.1792, 0.8208, 0.698], ["N", 0.8255, 0.766, 0.4525], ["La", 0.6492, 0.1444, 0.5625], ["N", 0.6722, 0.0853, 0.9052], ["N", 0.7363, 0.2416, 0.7339], ["Al", 0.9708, 0.0096, 0.9914], ["O", 0.1005, 0.1942, 0.5438], ["O", 0.9249, 0.6457, 0.1051], ["O", 0.2701, 0.8344, 0.1796], ["O", 0.5022, 0.1136, 0.7666], ["O", 0.1169, 0.6784, 0.6537], ["O", 0.8865, 0.1235, 0.0519], ["O", 0.6734, 0.0763, 0.1695], ["O", 0.7573, 0.4966, 0.9141], ["O", 0.692, 0.2695, 0.083], ["O", 0.9365, 0.1508, 0.7426], ["Al", 0.2315, 0.3736, 0.121], ["Al", 0.2793, 0.3892, 0.3696], ["O", 0.5352, 0.4917, 0.0596], ["Al", 0.1076, 0.7788, 0.9588], ["Al", 0.8424, 0.6146, 0.4605], ["Al", 0.3899, 0.388, 0.6102], ["La", 0.6615, 0.4428, 0.6925], ["Al", 0.6105, 0.212, 0.8288], ["O", 0.4407, 0.0288, 0.2191], ["La", 0.3688, 0.1101, 0.3924], ["O", 0.5525, 0.611, 0.8303], ["Al", 0.5763, 0.9675, 0.2077], ["Al", 0.5509, 0.8845, 0.4631], ["O", 0.774, 0.2717, 0.3087], ["O", 0.8008, 0.4992, 0.3692], ["O", 0.3059, 0.8029, 0.6099], ["Al", 0.1412, 0.6214, 0.5119], ["Al", 0.9902, 0.1982, 0.4389], ["O", 0.5424, 0.2276, 0.322], ["Al", 0.5302, 0.7595, 0.2656], ["O", 0.2821, 0.1436, 0.8345], ["N", 0.1198, 0.2663, 0.1136], ["N", 0.3258, 0.4333, 0.2258], ["Al", 0.146, 0.1742, 0.2345], ["O", 0.3129, 0.1209, 0.5933], ["Al", 0.3075, 0.7046, 0.1175], ["N", 0.8948, 0.9668, 0.8541], ["O", 0.0641, 0.495, 0.2372], ["Al", 0.3702, 0.8433, 0.9191], ["Al", 0.6604, 0.217, 0.2301], ["Al", 0.8856, 0.2748, 0.6664], ["Al", 0.7574, 0.8011, 0.3176], ["Al", 0.2894, 0.8255, 0.4566], ["Al", 0.5445, 0.3599, 0.3943], ["N", 0.6291, 0.8911, 0.3298], ["O", 0.5697, 0.4656, 0.2913], ["Al", 0.6583, 0.407, 0.012], ["Al", 0.3706, 0.1886, 0.7152], ["Al", 0.8946, 0.7943, 0.0975], ["O", 0.1895, 0.7186, 0.4114], ["O", 0.8708, 0.8548, 0.2316], ["O", 0.9873, 0.4604, 0.0117], ["O", 0.0188, 0.1237, 0.3094], ["N", 0.2219, 0.8434, 0.8557], ["O", 0.4047, 0.3686, 0.4565], ["O", 0.7633, 0.4705, 0.1285], ["N", 0.6697, 0.6822, 0.2371], ["O", 0.4242, 0.6536, 0.2023], ["N", 0.0247, 0.8777, 0.0546], ["O", 0.859, 0.2037, 0.5194], ["O", 0.164, 0.6624, 0.0599], ["O", 0.4484, 0.519, 0.6514], ["La", 0.1341, 0.2827, 0.8772], ["Al", 0.7052, 0.5363, 0.2575], ["N", 0.1756, 0.4567, 0.4804], ["La", 0.0844, 0.902, 0.2847], ["Al", 0.8737, 0.8137, 0.8564], ["Al", 0.0144, 0.0265, 0.7692], ["O", 0.2256, 0.2497, 0.341], ["O", 0.338, 0.9758, 0.9923], ["La", 0.4706, 0.7135, 0.679], ["La", 0.927, 0.3055, 0.1665], ["O", 0.8242, 0.7591, 0.7268], ["O", 0.0905, 0.0693, 0.9093], ["O", 0.6099, 0.8037, 0.5768], ["O", 0.4996, 0.8678, 0.8374], ["O", 0.3824, 0.7085, 0.9817], ["O", 0.0263, 0.3615, 0.7053], ["O", 0.6981, 0.9966, 0.6974], ["O", 0.4914, 0.2905, 0.6626], ["O", 0.255, 0.4156, 0.9784], ["Al", 0.325, 0.97, 0.1441], ["Al", 0.8553, 0.5338, 0.0222], ["O", 0.5731, 0.3437, 0.8935], ["N", 0.219, 0.964, 0.4325], ["La", 0.4136, 0.4737, 0.8731], ["N", 0.271, 0.3384, 0.7029], ["Al", 0.4584, 0.5061, 0.1945], ["O", 0.7602, 0.6034, 0.5949], ["Al", 0.2305, 0.0114, 0.8849], ["Al", 0.7954, 0.0794, 0.791], ["Al", 0.1813, 0.0502, 0.5648], ["Al", 0.1459, 0.3384, 0.6049], ["N", 0.115, 0.9613, 0.6748], ["O", 0.8462, 0.4075, 0.5967], ["O", 0.9665, 0.3409, 0.3888], ["O", 0.4347, 0.7965, 0.4035], ["Al", 0.5831, 0.9921, 0.8049], ["La", 0.6042, 0.6997, 0.0079], ["O", 0.9912, 0.5795, 0.4781], ["Al", 0.8075, 0.3539, 0.4448], ["Al", 0.7547, 0.7626, 0.5932], ["La", 0.9446, 0.5812, 0.7119]]}, "run_times": ["r²SCAN and HSE06 on the channel's crystal in our DFT code (8 atoms): 8 s on 16 vCPUs (Intel Xeon).", "melt and quench of the insulator on the channel with PET-MAD, 10 runs (290 atoms): 1,246 to 1,820 s each on 16 vCPUs (AMD EPYC).", "r²SCAN relaxation of the stack in our DFT code, 10 runs (386 atoms): 142 to 426 s each on 16 vCPUs (AMD EPYC, Intel Xeon).", "melt, quench and vibrations of the glass with PET-MAD, on its energy's gradient, 6 runs (118 atoms): 2,925 to 10,818 s each on 4 vCPUs (AMD EPYC).", "r²SCAN relaxation of the glass in our DFT code, 6 runs (118 atoms): 113 to 396 s each on 16 vCPUs (AMD EPYC, Intel Xeon).", "levels of the glass in our DFT code, once with HSE06 and twice with dielectric-dependent PBE0, 6 runs (118 atoms): 225 to 606 s each on 16 vCPUs (AMD EPYC, Intel Xeon)."]}